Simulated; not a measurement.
{"property": "energy of a planar fault", "host": "Mg", "host_structure": "hcp", "fault": "I1 stacking fault on (0 0 0 1)", "series": ["The I1 stacking fault on (0 0 0 1) in hcp crystals", "Planar faults in hcp Mg"], "definition": "The energy is the excess over the perfect crystal, for each unit of the fault's area.", "method": "r²SCAN, with plane waves and PAW, in a periodic cell of 9 atoms with no vacuum, and one fault in its 23 Å. The stacking defines the structure, so none was searched for. The atoms and the cell relaxed along the normal, keeping the threefold symmetry. The plane waves faded out smoothly about a cutoff of 300 eV, with Gaussian smearing of 0.2 eV, and energies are taken to zero width. The k-mesh was 35×35×5 (generalised), shifted off Γ. The DFT code's search for lower electronic states ran on each final structure, and included magnetic ones. PBEsol, RPBE and LDA repeated it as single points on r²SCAN's structures, at 300, 300 and 300 eV. The structures were scaled by 0.999 for PBEsol, 1.016 for RPBE and 0.986 for LDA, which brings the pure host to that functional's own volume. There is no spin–orbit coupling, and no vibration or temperature. Neighbours are listed out to 3.86 Å, or to 1.22 times the nearest one's distance if that is more.", "known_errors": "Against measured intrinsic faults in eight fcc metals, three of them from compilations, the median error was 7% (11 mJ/m²) in r²SCAN, 9% in PBEsol and 21% in RPBE. Other stackings weren't checked, nor any hcp metal but Co. Cells half as long again moved 14 faults' energies by 1.2 mJ/m² (0.5%) on average, and at most by 9 (2.5%). A metal's expansion is an estimate, corrected by its leftover stress and a guessed stiffness, and can differ by 0.05 Å from its relaxed structure's.", "fault_energy_mJ_per_m2": {"r2SCAN": 25.3, "PBEsol": 17.9, "RPBE": 16.6, "LDA": 18.5}, "agreement": "The methods agree on the sign. They span 8.7, or 44% of their mean size.", "at_the_fault_r2SCAN": {"energy_for_each_cell_of_the_plane_meV": 13.8, "area_of_that_cell_ang2": 8.76, "expansion_along_the_normal_ang": 0.01, "before_relaxing_mJ_per_m2": 25.5, "layers_by_cubic_or_hexagonal_stacking": "hhhhchhhh", "nearest_inequivalent_atoms": [{"element": "Mg", "height_ang": -5.16, "stacking": "hexagonal", "neighbours_ang": "6 Mg at 3.164, 6 Mg at 3.180"}, {"element": "Mg", "height_ang": -2.59, "stacking": "hexagonal", "neighbours_ang": "3 Mg at 3.163, 3 Mg at 3.175, 6 Mg at 3.180"}, {"element": "Mg", "height_ang": 0.0, "stacking": "cubic", "neighbours_ang": "6 Mg at 3.175, 6 Mg at 3.180"}]}, "perfect_crystal_r2SCAN": {"space_group": "P6_3/mmc (194)", "unstrained_cell_to_which_the_indices_refer": {"a_ang": 3.18, "b_ang": 3.18, "c_ang": 5.157, "alpha": 90.0, "beta": 90.0, "gamma": 120.0}, "bulk_modulus_at_fixed_shape_and_sites_GPa": 40, "atoms": [{"element": "Mg", "neighbours_ang": "6 Mg at 3.166, 6 Mg at 3.180"}]}, "structure_r2SCAN": {"space_group": "R-3m (166)", "cell_ang": [[3.18, 0.0, 0.0], [1.59, 2.754, 0.0], [-1.59, 0.918, 23.22]], "atoms_ang": ["Mg 0.000 0.000 -0.007", "Mg 3.180 1.836 2.572", "Mg 1.590 2.754 5.149", "Mg 3.180 1.836 7.724", "Mg 1.590 2.754 10.314", "Mg 1.590 0.918 12.904", "Mg 1.590 2.754 15.479", "Mg 1.590 0.918 18.056", "Mg 1.590 2.754 20.635"]}, "run_times": ["r²SCAN relaxation of the perfect crystal, in the DFT code (2 atoms): 12 s on 8 vCPUs (AMD EPYC).", "r²SCAN relaxation of a fault, with single points of it and of the perfect crystal, in the DFT code (9 atoms): 95 s on 16 vCPUs (AMD EPYC 9755).", "PBEsol search for the perfect crystal's volume, in the DFT code (2 atoms): 4 s on 8 vCPUs (AMD EPYC).", "PBEsol single points on r²SCAN's structures, in the DFT code (9 atoms): 47 s on 16 vCPUs (Intel Xeon 6975P-C).", "RPBE search for the perfect crystal's volume, in the DFT code (2 atoms): 5 s on 8 vCPUs (AMD EPYC).", "RPBE single points on r²SCAN's structures, in the DFT code (9 atoms): 52 s on 16 vCPUs (AMD EPYC 9755).", "LDA search for the perfect crystal's volume, in the DFT code (2 atoms): 5 s on 8 vCPUs (AMD EPYC).", "LDA single points on r²SCAN's structures, in the DFT code (9 atoms): 58 s on 16 vCPUs (Intel Xeon Platinum 8375C)."]}